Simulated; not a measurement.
{"material": "amorphous B₅₈Si₃₀Y₁₂ oxide", "family": "silicate glasses and oxynitrides", "design": {"base": "B", "second": "Si", "second_percent": 30, "third": "Y", "third_percent": 12, "fourth": null, "fourth_percent": 0, "nitrogen": 0}, "nominal_atomic_percent": {"B": 21.89, "O": 62.26, "Si": 11.32, "Y": 4.53}, "method": "The learned potential PET-MAD-S 1.6 cooled 6 melts of about 98 atoms (starting temperature 3800 to 4400 K) at 100 to 120 K/ps, with its pressure corrected to DFT's, to 45% of their starting temperature, and then to 300 K in a few ps. r²SCAN+rVV10 then relaxed each glass's atoms and volume at 0 K. Springs kept the hot anions from pairing. So fast a quench leaves more disorder than a real glass has, and the composition may really crystallise or unmix. VASP then calculated the cells in r²SCAN+rVV10 at one k-point, without spin. A cell counts as relaxed if no force is over 0.15 eV/Å. A learned potential proposes how the ions follow a strain or a field, and directions in which it slides are pinned. That can leave one cell's modulus a fifth too high. The moduli are Voigt's averages, an upper bound. Neighbours are counted within 1.32 times the cation's usual distance to its three nearest anions, and their means are over the cations. The mean bond length averages each kind of bond's median. The formation energy is from the elements' crystals and molecules, whose runs had their own cutoff and k-meshes, with no correction. The electrons' responses are plain r²SCAN's. The spectrum is of independent electrons on a finer mesh, with the empty bands raised by HSE06's shift. Tauc's line is fitted where α is 30,000 to 200,000 per cm, and no gap is given where it ends well below the cells' lowest transitions. The index is at 633 nm, from ε∞ in a finite field, with that spectrum's dispersion.", "check_against_measurements": {"summary": "Against measurements on dense films and bulk glasses of oxides and oxynitrides, this method's mean error, and its root-mean-square error in a change, were: density 1% low and 5% (45 cases); Young's modulus 18% low and 21% (29 cases); index 1% high and 3% (34 cases); dielectric constant κ 3% low and 37% (76 cases); Tauc gap 13% low and 23% (31 cases, and 1 with no value). Over amorphous materials of all sorts, they were 1% high and 2% for 50 bond lengths, and 1% high and 13% for 53 coordination numbers. No formation energy or thermal conductivity was compared.", "properties": {"density": {"bar": "met", "least_change_taken_as_resolved": "12%"}, "Young's modulus": {"bar": "missed, with an error in a change of 21% (23% among films), against a bar of 11% and 64% for predicting no change", "least_change_taken_as_resolved": "26%"}, "refractive index": {"bar": "missed, with an error in a change of 4.1% among films, against a bar of 3.5% and 19% for predicting no change", "least_change_taken_as_resolved": "7%"}, "dielectric constant κ": {"bar": "missed, with an error in a change of 37% (45% among films), against a bar of 15% and 90% for predicting no change", "least_change_taken_as_resolved": "57%"}, "Tauc gap": {"bar": "missed, with an error in a change of 23%, against a bar of 9% and 39% for predicting no change", "least_change_taken_as_resolved": "26%"}, "mean bond length": {"bar": "missed, with an error in a change of 2.7% among films, against a bar of 2% and 22% for predicting no change", "least_change_taken_as_resolved": "4%"}, "mean coordination number": {"bar": "missed, with an error in a change of 13% (15% among films), against a bar of 10% and 69% for predicting no change", "least_change_taken_as_resolved": "17%"}}}, "density_g_per_cm3": {"mean": 2.527, "standard_error": 0.064, "cells": 6}, "youngs_modulus_gpa": {"mean": 49.033, "standard_error": 5.362, "cells": 6}, "refractive_index": {"mean": 1.561, "standard_error": 0.015, "cells": 4}, "static_dielectric_constant": {"mean": 5.344, "standard_error": 0.261, "cells": 4}, "tauc_gap_ev": {"mean": 7.017, "standard_error": 0.067, "cells": 4}, "mean_coordination": {"mean": 3.767, "standard_error": 0.052, "cells": 6}, "mean_bond_length_angstrom": {"mean": 1.649, "standard_error": 0.016, "cells": 6}, "formation_energy_ev_per_atom": {"mean": -2.819, "standard_error": 0.013, "cells": 6}, "reuss_lower_bound_on_youngs_modulus_gpa": 39.451, "neighbours": {"B": {"O": {"number": 3.07, "median_distance_angstrom": 1.374}}, "O": {"B": {"number": 1.076, "median_distance_angstrom": 1.374}, "Si": {"number": 0.736, "median_distance_angstrom": 1.625}, "Y": {"number": 0.47, "median_distance_angstrom": 2.315}}, "Si": {"O": {"number": 4.045, "median_distance_angstrom": 1.625}}, "Y": {"O": {"number": 6.407, "median_distance_angstrom": 2.315}}}, "spectrum": {"note": "Near and below the gap it includes the defect states that so fast a quench leaves.", "photon_energy_ev": [6.0, 6.5, 7.0, 7.5, 8.0, 8.5, 9.0, 9.5, 10.0], "epsilon_2": [0.0, 0.004, 0.036, 0.116, 0.336, 0.762, 1.223, 1.666, 1.95]}, "notes_on_the_results": {"remarks": ["HSE06's highest filled and lowest empty levels at Γ, which may be a defect's, lie 6.18, 6.41, 6.32, 6.51 eV apart in the cells. It puts the six levels on each side of the gap 1.21 eV further apart, on average, than r²SCAN does.", "Tauc's line is fitted to the cells' mean r²SCAN spectrum of independent electrons, raised by that much, where α is 30,000 to 200,000 cm⁻¹. α first reaches 10,000 cm⁻¹ at 7.20 eV and 100,000 cm⁻¹ at 8.15 eV.", "The cells' own indices are 1.519, 1.569, 1.563, 1.590, and those cells' mean density is 2.566 g/cm³."]}, "run_times": ["melt and quench on the learned potential PET-MAD-S 1.6 (with VASP's single points, to correct its pressure), 6 runs (98 to 101 atoms): 5,765 to 7,572 s each on 4 vCPUs (AMD EPYC).", "r²SCAN+rVV10 relaxation in VASP, 6 runs (98 to 101 atoms): 328 to 1,060 s each on 16 vCPUs (AMD EPYC).", "r²SCAN response to a field in VASP, 4 runs (98 to 101 atoms): 791 to 2,033 s each on 16 vCPUs (AMD EPYC, Intel Xeon).", "r²SCAN response to a field in VASP (again, by damped steps, as the Born charges had missed their sum rule) (98 atoms): 1,911 s on 16 vCPUs (AMD EPYC).", "r²SCAN+rVV10 force constants in VASP, 4 runs (98 to 101 atoms): 435 to 807 s each on 16 vCPUs (AMD EPYC, Intel Xeon).", "r²SCAN+rVV10 elastic constants in VASP, 6 runs (98 to 101 atoms): 617 to 922 s each on 16 vCPUs (AMD EPYC, Intel Xeon).", "HSE06 levels in VASP, 4 runs (98 to 101 atoms): 100 to 200 s each on 16 vCPUs (AMD EPYC, Intel Xeon).", "r²SCAN optical spectrum in VASP, 4 runs (98 to 101 atoms): 315 to 744 s each on 16 vCPUs (AMD EPYC, Intel Xeon)."]}